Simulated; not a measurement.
{"material": "amorphous SiO₂/largely crystalline HfO₂ with an oxide layer of 75% Ba and 25% Ca", "family": "dipole layers between amorphous silica and largely crystalline hafnia", "design": {"dopant": "Ca", "codopant": "Ba", "share": 75}, "added_cations_1e14_per_cm2": {"Ba": 5.44, "Ca": 1.81}, "method": "Learned potentials made this structure. NEP89 quenched the two films, and PET-MAD relaxed them, and then, with every mass set to 25 u, melted the middle of the stack at 5000 K, held it at 3200 K for 4.5 ps, cooled it to 1400 K in 9 ps and then to 100 K, and relaxed it. r²SCAN at 500 eV (PAW, Γ point, dipole correction) then relaxed it for up to 12 steps, towards 0.12 eV/Å. Atoms tagged 0 stayed where the potentials put them, and those tagged 2 moved as one body. The undoped stacks' and crystalline oxides' values were calculated beforehand in the DFT code, with the same PAW files. A threshold shift is the vacuum step of a blank, which is the same stack with a layer of HfO₂, less this stack's.", "check_against_measurements": "This method missed its check: for six elements, differences between mean shifts were 0.32 V off, where 0.25 was allowed and predicting no change gives 0.44. That supports a large change's direction, and not its size. The other quantities are unchecked. No measured shift was compared for Ba. No measured shift was compared for Ca.", "limits": "There is no silicon channel, gate metal or fixed charge, and the layer was put at the interface by hand. The potentials have no explicit long-range electrostatics. PET-MAD's energies favour large dipoles more than r²SCAN's do, so it probably exaggerates differences between layers. The slab's free faces can set its gap. The melt's height is fixed by an assumed volume for each oxide, which the added thickness mostly repeats.", "note": "This is one small glass. Its step scatters from glass to glass by 0.6 to 1.2 V, depending on the layer, so only the mean of many is a prediction. A state's shares are as the DFT code divides it among the atoms, and another division would give other shares.", "zero_of_the_shifts": "The blank only adds HfO₂ to HfO₂, which should shift nothing, yet its vacuum step lies 0.26 ± 0.05 V from that of the stack with no layer, for an unknown cause. So the zero of these shifts is unsure by about that much, and those from the blank were mostly more negative than the measured ones.", "threshold_shift_of_all_cells_V": {"mean": -1.33, "standard_error": 0.085, "cells": 128, "mean_from_the_stack_with_no_layer": -1.065}, "r2SCAN": {"vacuum_step_hafnia_less_silica_eV": 1.748, "slab_gap_eV": 2.233, "highest_filled_state_shares": {"O": 0.95, "Si": 0.0, "Hf": 0.05, "Ba": 0.0, "Ca": 0.0}, "lowest_empty_state_shares": {"O": 0.62, "Si": 0.25, "Hf": 0.0, "Ba": 0.13, "Ca": 0.0}, "threshold_shift_V": -2.515, "largest_force_left_eV_per_angstrom": 0.077, "dopants": {"Ba": {"effective_coordination_number": 5.73, "oxygen_bond_angstrom": 2.725, "share_of_its_oxygens_on_Si": 0.58, "share_of_its_oxygens_on_Hf": 0.48}, "Ca": {"effective_coordination_number": 4.72, "oxygen_bond_angstrom": 2.373, "share_of_its_oxygens_on_Si": 0.3, "share_of_its_oxygens_on_Hf": 0.8}}, "Si_O_Si_bridges": 42, "oxygens_on_one_Si": 12, "O_O_bonds": 0}, "structure_from_the_learned_potentials": {"cell_angstrom": [10.5, 10.5, 30.0], "elements": "O Si Si O O Si Si O O Si O O O O O O Si Si O O O O O Si O O O O O Si O O Si Si Si O O O O O Si O Si O O Si O Si O O O O O O Si Si Si O Si O Si O O O O O Si Si Si O O O O O Hf O O O O O Hf O Hf O Hf O O O O Hf O O O O O Hf O Hf Hf O Hf O O Hf Hf O O O O Hf O O Hf O O Hf Hf O Hf Hf O Hf Hf O O O Hf O O O O Hf O Hf O O Hf Hf O O O O O O Ba O O Ba Ba O Ca Ba Ba O O O Ca O O Ba", "tags": "1000100101101101111100110000111110100111001011001001100111001011001001112222122121212212112222211222212112121122122112121111112121122112221111111111111111111111", "positions_angstrom": [[2.486, 8.628, 9.514], [0.858, 0.258, 6.767], [0.683, 7.931, 6.419], [0.767, 7.976, 8.049], [5.525, 3.741, 12.334], [5.648, 7.048, 6.674], [1.409, 3.101, 6.832], [7.715, 4.566, 13.652], [6.904, 7.275, 5.622], [3.329, 0.425, 12.557], [0.482, 8.296, 13.136], [8.52, 2.298, 8.295], [6.557, 3.186, 15.677], [1.78, 10.499, 12.046], [2.857, 6.079, 8.139], [3.545, 10.214, 13.943], [3.093, 6.0, 11.565], [6.466, 5.044, 12.773], [9.68, 5.98, 11.402], [0.12, 9.352, 10.472], [10.346, 3.455, 6.574], [1.143, 9.414, 5.885], [3.075, 4.37, 11.603], [0.44, 9.503, 12.147], [4.306, 6.373, 6.018], [8.108, 4.556, 7.073], [7.948, 8.412, 7.706], [8.141, 2.042, 5.822], [9.497, 10.28, 12.357], [7.736, 2.652, 9.741], [6.978, 5.859, 11.479], [4.16, 6.694, 10.495], [8.131, 9.276, 12.25], [8.178, 8.204, 6.085], [5.974, 0.199, 10.796], [1.36, 10.481, 8.29], [1.685, 6.778, 5.891], [3.286, 2.065, 12.68], [6.128, 9.561, 9.634], [2.496, 9.204, 16.332], [8.206, 0.493, 6.375], [6.148, 6.028, 7.822], [7.676, 4.254, 15.323], [6.993, 0.261, 7.47], [3.002, 6.539, 13.078], [3.575, 10.225, 15.634], [1.627, 2.932, 8.419], [8.802, 3.104, 6.898], [7.478, 5.718, 15.987], [5.395, 8.51, 7.403], [6.852, 3.969, 9.324], [8.98, 2.929, 10.693], [8.067, 8.484, 13.609], [9.749, 0.4, 6.889], [2.838, 5.842, 6.545], [3.967, 3.527, 12.717], [8.309, 6.577, 10.907], [8.193, 8.203, 11.009], [6.639, 9.308, 8.138], [1.596, 1.596, 6.199], [4.029, 5.94, 14.277], [2.412, 4.269, 6.259], [4.422, 0.216, 11.344], [6.591, 1.572, 10.187], [9.667, 7.594, 5.896], [8.064, 9.692, 5.38], [2.919, 7.079, 9.479], [0.899, 9.18, 9.14], [7.376, 5.182, 8.39], [8.313, 6.185, 9.253], [9.253, 3.884, 15.566], [1.829, 6.384, 10.57], [4.638, 6.528, 22.808], [4.308, 8.277, 24.619], [3.159, 10.028, 24.193], [7.117, 4.778, 24.573], [1.616, 3.182, 18.438], [9.561, 8.281, 24.616], [7.159, 10.031, 22.614], [5.671, 2.893, 18.628], [0.496, 1.278, 23.087], [7.118, 7.02, 18.384], [5.752, 4.777, 23.095], [0.067, 10.322, 15.431], [3.162, 3.028, 24.191], [1.864, 4.783, 24.569], [5.89, 9.835, 18.67], [7.165, 6.522, 22.612], [9.977, 7.891, 18.476], [9.741, 9.432, 19.735], [4.635, 3.028, 22.8], [4.634, 10.031, 22.809], [9.886, 6.532, 22.804], [1.863, 1.278, 24.559], [9.56, 4.783, 24.62], [2.283, 10.326, 20.517], [3.168, 8.613, 20.417], [8.415, 6.528, 24.196], [5.75, 1.28, 23.098], [9.558, 1.274, 24.615], [8.414, 3.029, 24.202], [1.117, 10.191, 18.831], [1.91, 3.032, 22.607], [4.948, 2.998, 20.36], [0.195, 3.815, 17.066], [7.166, 3.029, 22.615], [10.243, 1.836, 17.189], [9.886, 3.032, 22.811], [3.289, 1.568, 20.307], [1.133, 0.48, 16.928], [9.88, 10.028, 22.798], [7.119, 8.278, 24.565], [1.77, 3.084, 20.378], [1.91, 10.025, 22.606], [1.914, 6.528, 22.607], [6.766, 6.614, 20.3], [9.57, 8.751, 14.917], [4.304, 1.283, 24.619], [8.619, 6.87, 17.161], [3.162, 6.527, 24.194], [5.982, 4.704, 20.979], [6.722, 9.972, 20.358], [3.285, 6.606, 20.405], [8.242, 8.71, 16.382], [8.554, 5.672, 20.348], [2.875, 1.182, 16.111], [0.501, 4.782, 23.092], [3.345, 4.338, 20.488], [1.867, 8.28, 24.564], [5.081, 9.974, 16.027], [0.404, 8.28, 20.956], [8.413, 10.027, 24.195], [7.116, 1.282, 24.574], [10.357, 6.368, 19.933], [5.772, 8.24, 21.071], [4.306, 4.774, 24.614], [0.5, 8.282, 23.088], [5.748, 8.279, 23.095], [3.861, 6.476, 15.74], [8.412, 0.436, 19.576], [4.786, 6.52, 19.238], [8.176, 8.438, 20.412], [5.966, 1.329, 21.019], [0.489, 4.615, 20.92], [7.08, 0.881, 16.952], [1.813, 6.399, 19.14], [3.698, 4.285, 14.133], [0.144, 5.078, 9.249], [8.442, 3.063, 20.366], [9.86, 5.319, 18.1], [1.766, 6.991, 16.858], [0.079, 5.382, 13.776], [4.017, 3.677, 16.834], [0.687, 1.287, 20.969], [1.504, 4.724, 15.993], [6.882, 10.268, 12.045], [5.34, 8.09, 17.42], [5.488, 6.066, 13.577], [10.256, 7.079, 15.677], [0.713, 1.881, 10.487]]}, "structure_after_r2SCAN": {"cell_angstrom": [10.5, 10.5, 30.0], "elements": "O Si Si O O Si Si O O Si O O O O O O Si Si O O O O O Si O O O O O Si O O Si Si Si O O O O O Si O Si O O Si O Si O O O O O O Si Si Si O Si O Si O O O O O Si Si Si O O O O O Hf O O O O O Hf O Hf O Hf O O O O Hf O O O O O Hf O Hf Hf O Hf O O Hf Hf O O O O Hf O O Hf O O Hf Hf O Hf Hf O Hf Hf O O O Hf O O O O Hf O Hf O O Hf Hf O O O O O O Ba O O Ba Ba O Ca Ba Ba O O O Ca O O Ba", "tags": "1000100101101101111100110000111110100111001011001001100111001011001001112222122121212212112222211222212112121122122112121111112121122112221111111111111111111111", "positions_angstrom": [[2.464, 8.563, 9.538], [0.858, 0.258, 6.767], [0.683, 7.931, 6.419], [0.767, 7.976, 8.049], [5.812, 3.576, 12.458], [5.648, 7.048, 6.674], [1.409, 3.101, 6.832], [8.059, 4.416, 13.682], [6.904, 7.275, 5.622], [3.517, 0.365, 12.633], [0.71, 8.168, 13.049], [8.52, 2.298, 8.295], [6.851, 3.192, 15.756], [1.963, 10.465, 12.093], [2.857, 6.079, 8.139], [3.788, 10.146, 14.001], [3.368, 5.929, 11.57], [6.752, 4.883, 12.894], [9.832, 5.897, 11.364], [0.202, 9.452, 10.498], [10.346, 3.455, 6.574], [1.143, 9.414, 5.885], [3.447, 4.307, 11.593], [0.628, 9.459, 12.186], [4.306, 6.373, 6.018], [8.108, 4.556, 7.073], [7.948, 8.412, 7.706], [8.141, 2.042, 5.822], [9.687, 10.212, 12.486], [7.781, 2.672, 9.758], [7.149, 5.737, 11.573], [4.299, 6.714, 10.425], [8.324, 9.191, 12.357], [8.178, 8.204, 6.085], [6.144, 0.144, 10.866], [1.36, 10.481, 8.29], [1.685, 6.778, 5.891], [3.481, 2.011, 12.714], [6.238, 9.534, 9.66], [2.942, 9.1, 16.452], [8.206, 0.493, 6.375], [6.148, 6.028, 7.822], [8.055, 4.15, 15.378], [6.993, 0.261, 7.47], [3.373, 6.483, 13.076], [3.95, 10.145, 15.701], [1.627, 2.932, 8.419], [8.802, 3.104, 6.898], [8.018, 5.655, 15.964], [5.395, 8.51, 7.403], [6.852, 3.969, 9.324], [9.065, 2.97, 10.648], [8.294, 8.406, 13.716], [9.749, 0.4, 6.889], [2.838, 5.842, 6.545], [4.228, 3.443, 12.775], [8.43, 6.498, 10.959], [8.351, 8.122, 11.099], [6.639, 9.308, 8.138], [1.596, 1.596, 6.199], [4.304, 5.838, 14.34], [2.412, 4.269, 6.259], [4.606, 0.146, 11.414], [6.716, 1.532, 10.233], [9.667, 7.594, 5.896], [8.064, 9.692, 5.38], [2.967, 7.036, 9.519], [0.899, 9.18, 9.14], [7.376, 5.182, 8.39], [8.329, 6.152, 9.28], [9.596, 3.658, 15.589], [2.012, 6.236, 10.646], [5.05, 6.393, 22.865], [4.72, 8.143, 24.676], [3.571, 9.893, 24.25], [7.528, 4.643, 24.63], [1.971, 3.086, 18.483], [9.973, 8.146, 24.674], [7.571, 9.897, 22.671], [6.022, 2.757, 18.676], [0.907, 1.144, 23.144], [7.427, 6.954, 18.393], [6.164, 4.643, 23.152], [0.553, 10.195, 15.416], [3.574, 2.893, 24.248], [2.276, 4.649, 24.626], [6.206, 9.794, 18.763], [7.577, 6.387, 22.669], [10.39, 7.788, 18.532], [10.138, 9.333, 19.806], [5.047, 2.893, 22.857], [5.046, 9.896, 22.866], [10.298, 6.397, 22.861], [2.275, 1.144, 24.616], [9.972, 4.649, 24.677], [2.68, 10.187, 20.579], [3.548, 8.471, 20.468], [8.827, 6.394, 24.254], [6.162, 1.146, 23.155], [9.97, 1.139, 24.672], [8.825, 2.894, 24.259], [1.512, 10.066, 18.876], [2.322, 2.897, 22.664], [5.336, 2.861, 20.428], [0.546, 3.7, 17.11], [7.577, 2.894, 22.672], [10.614, 1.695, 17.235], [10.298, 2.898, 22.868], [3.672, 1.438, 20.364], [1.521, 0.37, 16.995], [10.291, 9.894, 22.855], [7.531, 8.143, 24.622], [2.15, 2.947, 20.437], [2.322, 9.891, 22.663], [2.326, 6.393, 22.664], [7.139, 6.477, 20.334], [9.871, 8.728, 14.993], [4.716, 1.148, 24.676], [8.987, 6.832, 17.266], [3.574, 6.392, 24.252], [6.386, 4.568, 21.021], [7.116, 9.851, 20.428], [3.661, 6.456, 20.495], [8.65, 8.721, 16.503], [8.929, 5.545, 20.296], [3.261, 1.096, 16.19], [0.912, 4.648, 23.149], [3.725, 4.193, 20.54], [2.278, 8.146, 24.621], [5.473, 9.903, 16.02], [0.795, 8.149, 21.006], [8.825, 9.893, 24.252], [7.528, 1.148, 24.631], [10.751, 6.259, 20.016], [6.175, 8.107, 21.114], [4.718, 4.639, 24.671], [0.911, 8.147, 23.146], [6.16, 8.145, 23.152], [4.111, 6.381, 15.791], [8.788, 0.32, 19.626], [5.144, 6.371, 19.305], [8.578, 8.316, 20.437], [6.375, 1.207, 21.073], [0.863, 4.482, 20.966], [7.409, 0.851, 17.095], [2.196, 6.261, 19.212], [3.914, 4.206, 14.168], [0.204, 5.093, 9.235], [8.868, 2.93, 20.464], [10.253, 5.252, 18.092], [2.059, 6.921, 16.969], [0.318, 5.353, 13.889], [4.362, 3.665, 16.975], [1.065, 1.147, 21.013], [1.784, 4.634, 15.984], [7.1, 10.201, 12.068], [5.579, 8.071, 17.568], [5.812, 5.891, 13.744], [10.613, 7.075, 15.699], [0.81, 1.882, 10.6]]}, "run_times": ["melt and quench of 2 cells with the learned potential PET-MAD, 64 runs (160 atoms): 2,040 to 4,809 s each on 4 vCPUs (AMD EPYC, Intel Xeon).", "r²SCAN relaxation, 128 runs (160 atoms): 93 to 1,182 s each on 16 vCPUs (AMD EPYC, Intel Xeon).", "HSE06 single point, 4 runs (160 atoms): 399 to 710 s each on 16 vCPUs (AMD EPYC, Intel Xeon)."]}